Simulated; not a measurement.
{"subject": "Diffusion of one Cl adatom on fcc Co(111)", "series": ["Adatoms on fcc Co(111), in which the adatom changes", "Cl adatoms on metals' close-packed faces, in which the substrate's metal changes"], "substrate": "The cell has Co₆₄ and one adatom, in 10.06 × 10.06 Å at 60°, and is 21.9 Å high. It was cut from the fcc crystal (a = 3.557 Å in RPBE), with close-packed rows along x, and its lowest 32 atoms are held. In RPBE the slab's moments of over 0.3 μB are all parallel. The clean slab was relaxed in each semilocal method, also from one random shake, which found nothing lower by over 0.02 eV. No other reconstruction was tried, whatever the real face does.", "method": {"RPBE": "Plane-wave PAW in the DFT code, with a cutoff of 420 eV (the middle of a smooth one), 3 × 3 k-points centred on Γ, Gaussian smearing of 0.15 eV extrapolated to zero, and a dipole correction. Spin is collinear, with a free moment. Each site and saddle is converged to 0.03 eV/Å on DFT's own forces, and each saddle's DFT curvature along its path is negative or nearly zero, unless a doubt says otherwise. Forces had an SCF tolerance of 1e-6 eV an atom, which is looser than the default. Each energy had the default, and the program's search for lower electronic states. In a magnetic slab that search keeps the order of the slab's moments.", "r²SCAN+rVV10": "Converged in the same way at its own lattice constant (-1.5%), with a cutoff of 510 eV. Its points began at RPBE's, and it had no search of its own for other sites or paths.", "search": "The learned potential PET-OMat-S v1.0.0, corrected to this case's 10 RPBE points, proposed the structures. From 6 unlike places it found 2 sites and traced 1 path between sites. Exchange with the surface's atoms isn't covered. Every energy here is DFT's, but which sites a saddle joins, and the stability of each point in other directions, rest on that corrected potential.", "left_out": "The energies have no zero-point or thermal part, and no spin–orbit coupling. The cell is neutral, and the surface has no defects but those named."}, "known_errors": ["Against 87 measured barriers on flat faces, mostly of metals, r²SCAN+rVV10's median error is 26% (0.08 eV), more often too high than too low, which misses our mark of 20%. Between cases that share an adatom or a substrate and differ by over 0.1 eV, it has the right order in 169 of 186 pairs, with a mean error of 47% of the mean difference. The measurements have errors too, and those of different laboratories sometimes differ severalfold. On the 67 that all three have, the median errors are 25% in r²SCAN+rVV10, 26% in PBEsol and 19% in RPBE.", "Against 26 measured adsorption energies of metal atoms, nearly all on metals, r²SCAN+rVV10's median error is 26% (0.53 eV; always guessing the measured median gives 15%), and it binds too strongly in 21. That misses our mark of 10%.", "A harder search from other starts, begun on another potential, was made for 24 random cases of this sort. It changed none of 31 barriers by over 0.03 eV, and 2 more had a value in only one of the searches. Rearranged structures are only met by chance, and it met one over 0.1 eV below the usual search's lowest in 1 of those cases. In one its lowest site was 1.6 eV (20%) higher.", "In 15 random cases on flat metals, two more layers with a finer k-mesh and more vacuum changed barriers by a mean of 0.01 eV (2% of their mean size) and at most 0.03 eV, and adsorption energies by a mean of 0.04 eV (1% or less of their mean size) and at most 0.14 eV. In 1 case the larger cell gave no barrier. In one more the two cells' lowest sites were unlike structures, 2.8 eV apart.", "In 11 random cases on flat metals, a wider cell changed barriers by a mean of 0.01 eV (3% of their mean size) and at most 0.07 eV, and adsorption energies by a mean of 0.04 eV (1% of their mean size) and at most 0.11 eV. In one more the two cells' lowest sites were unlike structures, 1.1 eV apart."], "meanings": "An adsorption energy is from the clean slab and the free atom, and is negative where the atom binds. A barrier for hopping is the highest saddle on the lowest route that was found from the adatom's lowest site to a copy of it, less that site's energy. A structure counts as rearranged, and not as a site, if an atom of the slab has left its place, or if the adatom lies over 2 Å below where it would touch the slab from above (by covalent radii).", "energies_eV": {"barrier for hopping, in the easiest direction": {"RPBE": 0.129, "r²SCAN+rVV10": 0.205}, "adsorption energy": {"RPBE": -3.258, "r²SCAN+rVV10": -4.043}}, "rates_per_second": {"about": "At 25, 100, 250 and 400 °C, for crossing one copy of that saddle from the site that its barrier counts from, by transition-state theory with no tunnelling or recrossing. Every method takes RPBE's prefactors, which treat the adatom alone, on a held slab, as a quantum harmonic oscillator. The prefactors haven't been checked against measurements, and an error of 0.1 eV in a barrier changes a rate 49-fold at 25 °C and 5.6-fold at 400 °C.", "hopping, in the easiest direction": {"prefactor": "2.8e12, 2.8e12, 2.8e12, 2.8e12 (from vibrations of 3.4, 3.4 and 6.5 THz at the site, and 4.0 and 6.7 THz across the saddle)", "RPBE": "1.8e10, 5.0e10, 1.6e11, 3.0e11", "r²SCAN+rVV10": "9.5e8, 4.7e9, 2.9e10, 8.0e10"}}, "routes_in_RPBE": {"barrier for hopping, in the easiest direction": "Routes of this height span the whole plane. On the corrected potential one of them has 2 moves, of 1.5 and 1.5 Å, and advances by (-2.5, 0.0) Å."}, "sites_and_saddles_in_RPBE": {"lowest site": {"place": "an hcp hollow (above an atom of the second layer)", "nearest_neighbours_A": "3 Co at 2.38", "height_over_the_clean_slab's_outermost_atom_A": 1.91, "most_displaced_atom_of_the_slab": "Co, by 0.08 Å", "adatom's_Bader_charge_e": -0.54, "adatom's_Hirshfeld_moment_muB_along_the_top_layer's": 0.11, "change_in_the_work_function_eV": 0.03, "atoms_around_the_adatom_A": "Cl 0.00 0.00 0.00; Co 0.00 -1.50 -1.85; Co -1.30 0.75 -1.85; Co 1.30 0.75 -1.85; Co -2.54 -1.47 -1.92; Co 2.55 -1.47 -1.92; Co 0.00 2.94 -1.92; Co 0.00 0.00 -3.84"}, "saddle of the hop": {"energy_over_the_lowest_site_eV": 0.129, "place": "a bridge", "nearest_neighbours_A": "2 Co at 2.32", "height_over_the_clean_slab's_outermost_atom_A": 1.99, "most_displaced_atom_of_the_slab": "Co, by 0.08 Å", "adatom's_Bader_charge_e": -0.54, "adatom's_Hirshfeld_moment_muB_along_the_top_layer's": 0.1, "change_in_the_work_function_eV": 0.07, "adatom's_rough_share_of_the_motion_along_the_path": 0.97, "atoms_around_the_adatom_A": "Cl 0.00 0.00 0.00; Co 0.66 -1.13 -1.92; Co -0.65 1.13 -1.92; Co -1.89 -1.09 -1.97; Co 1.92 1.11 -1.97; Co -0.62 -3.28 -2.00; Co -3.15 1.11 -2.00; Co 3.18 -1.09 -2.00; Co 0.65 3.30 -2.00; Co 0.63 0.37 -3.92"}, "other site 1": {"energy_over_the_lowest_site_eV": -0.001, "place": "an fcc hollow (above no atom of the second layer)", "nearest_neighbours_A": "3 Co at 2.37", "height_over_the_clean_slab's_outermost_atom_A": 1.92, "most_displaced_atom_of_the_slab": "Co, by 0.07 Å", "adatom's_Bader_charge_e": -0.54, "adatom's_Hirshfeld_moment_muB_along_the_top_layer's": 0.1, "change_in_the_work_function_eV": 0.01, "atoms_around_the_adatom_A": "Cl 0.00 0.00 0.00; Co 1.28 -0.74 -1.85; Co 0.00 1.48 -1.85; Co -1.28 -0.74 -1.85; Co 0.00 -2.94 -1.93; Co -2.55 1.47 -1.93; Co 2.55 1.47 -1.93; Co 1.25 0.72 -3.86; Co -1.25 0.72 -3.86; Co 0.00 -1.45 -3.86"}}, "clean_surface": {"work_function_eV": {"RPBE": 4.82, "r²SCAN+rVV10": 5.2}, "top_layer's_d_band_centre_from_the_Fermi_level_eV": {"RPBE": {"Co": -1.34}}, "largest_Hirshfeld_moment_of_an_atom_muB": {"RPBE": 1.76, "r²SCAN+rVV10": 1.86}}, "free_atom": {"moment_muB": {"RPBE": 1.0, "r²SCAN+rVV10": 1.0}}, "run_times": ["r²SCAN+rVV10 relaxation of a bulk metal in the DFT code (1 atoms): 13 s on 8 vCPUs (AMD EPYC).", "r²SCAN+rVV10 relaxation of a clean slab (64 atoms): 470 s on 16 vCPUs (AMD EPYC).", "RPBE relaxation of a bulk metal in the DFT code (1 atoms): 6 s on 8 vCPUs (AMD EPYC).", "RPBE relaxation of a clean slab, 2 runs (64 atoms): 52 to 285 s each on 16 vCPUs (Intel Xeon).", "search for sites and paths on the learned potential PET-OMat-S v1.0.0 (65 atoms): 37 s on 8 vCPUs (Intel Xeon).", "RPBE single points that steer the search in the DFT code, 3 runs (65 atoms): 12 to 14 s each on one H100.", "search for sites and paths on the learned potential PET-OMat-S v1.0.0, corrected to the DFT points so far, 2 runs (65 atoms): 64 to 67 s each on 8 vCPUs (Intel Xeon).", "RPBE points that settle a minimum, and its search for lower states, in the DFT code, 2 runs (65 atoms): 22 to 23 s each on one H100.", "RPBE points that settle a saddle, and its search for lower states, in the DFT code (65 atoms): 36 s on one H100.", "RPBE single point of a clean slab, with the search for lower states, in the DFT code (64 atoms): 154 s on 16 vCPUs (AMD EPYC).", "RPBE states of a free atom in the DFT code (1 atoms): 31 s on 8 vCPUs (AMD EPYC).", "RPBE single points for the adatom's vibrations in the DFT code, 2 runs (65 atoms): 30 to 34 s each on one H100.", "r²SCAN+rVV10 single point of a clean slab, with the search for lower states, in the DFT code (64 atoms): 532 s on 16 vCPUs (Intel Xeon).", "r²SCAN+rVV10 states of a free atom in the DFT code (1 atoms): 708 s on 8 vCPUs (Intel Xeon).", "r²SCAN+rVV10 points that settle a minimum, and its search for lower states, in the DFT code, 2 runs (65 atoms): 33 s each on one H100.", "r²SCAN+rVV10 points that settle a saddle, and its search for lower states, in the DFT code (65 atoms): 47 s on one H100."]}